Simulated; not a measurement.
{"property": "hyperfine couplings of a paramagnetic defect, as ESR and ENDOR would see them", "host": "cubic BN", "formula": "BN", "defect": "Mg on a site of B next to Mg on a site of B", "symbol": "Mg_B–Mg_B", "charge": 0, "spin_S": "1", "method": "Every coupling is calculated by DFT, and not measured, in the plane-wave PAW program VASP 6.6.1 (a patched build), with the tensors as in Szász, Hornos, Marsman and Gali (Phys. Rev. B 88, 075202). Each is under its method's name: the screened hybrid HSE06; DD-PBE0, an unscreened hybrid with a share of 1/ε∞ = 0.224 of exact exchange (with ε∞ from r²SCAN in our DFT code); the meta-GGA r²SCAN; or the GGA PBEsol. With less exact exchange a trapped carrier tends to spread further. The cell has 216 sites, on r²SCAN's lattice from our DFT code, with the Γ point alone, a cutoff of 405 eV and the PAW files B, Mg_pv and N. The starting structure and the spin came from an earlier search over sites, shapes and spins, in r²SCAN and HSE06 in our DFT code. HSE06 relaxed it at that spin, aiming at forces under 0.05 eV/Å. Each method was then made self-consistent at that one structure and spin, from HSE06's orbitals. The contact term includes VASP's perturbative term for the core's polarisation at B and N, which VASP finds with a GGA's potential in every method. It leaves out the frozen core's polarisation at Mg. No zero-field splitting is given, since this method can't give one for spins on heavier atoms or on separate anions. The calculation is scalar-relativistic, with no spin–orbit coupling, and so has no g shift and no orbital term. It has no vibrations either. Nuclear spins, moments and abundances are from EasySpin's table, after Stone (IAEA INDC(NDS)-0658 and 0650).", "lab_check": "For nuclei other than transition-metal guests' own, the method passed its check against 73 measured couplings of 45 centres: HSE06's median error in a coupling's size was 7%, with 65 within 30%. DD-PBE0's was 7%, r²SCAN's 10% and PBEsol's 19%. HSE06's median error in 16 measured quadrupole couplings' sizes was 8%, and 58 of 71 centres had the point group of their source's model. Signs weren't checked, and many of the measured values were read from abstracts or from others' tables. Another 8 measured centres have no finished calculation.", "known_error": "In tests in HSE06 on a few centres, the largest coupling of the atom with the most spin changed by up to 7% in a cell twice as large (5 centres, in SiC, AlN, Si₃N₄ and HfO₂), by up to 3% with a higher cutoff and finer grids (9 centres), and by under 1% when relaxed further (10). In the first two of those tests, weaker couplings changed by up to 11% and 6%. All of those were at the Γ point. For five more centres in smaller cells of InGaZnO₄, In₂O₃ and ZnO, three of them at a mean-value point, the higher cutoff and finer grids changed none by over 4%. In narrower gaps the spin reaches further, and the errors are larger: for Se⁺ in Si, in PBEsol, 512 sites on a mesh changed the nearest Si's coupling by about 20%, and a weaker one by over a factor of two. Each PAW file was tested on a few small radicals or free ions, against all-electron X2C in PySCF in the same functional, with the coupling's operator by our own code. Each isotope below has VASP's error in a for the worst test with s-like spin, and for the worst with pure p or d spin, whose a comes from polarisation alone, where there was such a test. Those errors are percentages of the all-electron HSE06 value, and a positive one lies on the side away from zero. With p or d spin, much of r²SCAN's and PBEsol's difference from HSE06 in a is this error in the core's treatment, so b and the atoms' spins compare the functionals more fairly. The field gradients weren't tested in that way. Quadrupole couplings of B, Zn, Ga, Ge and In may be somewhat off. Searching 61 defects again, with three times the random moves, found a lower state at 7 of their 183 stable charges (4%).", "definitions": "Couplings are for H = S·A·I, with the state's whole spin S, and include the sign of the isotope's magnetic moment. The isotropic part a is the contact term. The axial part b is half of the dipolar principal value of largest size, so an axial tensor has a + 2b along its axis and a − b across it. At g = 2, 28.0 MHz splits a line by 1 mT. Vzz is the electric field gradient's principal value of largest size, and η is |Vxx − Vyy|/|Vzz|. In the methods other than HSE06, b and Vzz are from the principal values whose axes lie nearest to HSE06's. An atom's spin is the net spin, in electrons, of all the space that is nearer to it than to any other atom, so a vacancy's is shared among its neighbours. The parts by angular momentum are those within its PAW sphere, which misses much of a diffuse orbital and can take in some of a neighbour's. Places are in Å from the defect's middle. They and the axes are in the Cartesian frame of the primitive cell below. A small v is a vacancy.", "notes": ["In HSE06 15% of the net spin lies on the half of the cell's atoms that are furthest from the defect and from its main spins, so its couplings probably depend on the cell's size.", "In PBEsol the spin has clearly less symmetry than the point group given, so the values there are means over unlike nuclei or directions."], "structure_in_HSE06": {"in_words": "One Mg lies on a 4-fold site of B, with 4 N at 1.81 to 1.86 Å. One Mg lies on a 4-fold site of B, with 4 N at 1.81 to 1.86 Å. Those two atoms are 2.61 Å apart.", "atoms_as_element_x_y_z_spin": ["Mg 0.92 -0.92 0.00 0.03", "Mg -0.92 0.92 0.00 0.03", "N -1.96 -0.18 1.00 0.08", "N -0.17 -1.96 1.00 0.08", "N 0.18 1.97 1.02 0.08", "N 1.97 0.18 1.02 0.08", "N -1.94 1.94 -1.14 0.13", "N 1.94 -1.94 -1.14 0.13", "N 0.00 0.00 -1.32 0.54"]}, "spin_on_all_atoms_by_element": {"HSE06": {"B": -0.05, "Mg": 0.05, "N": 2.0}, "DD-PBE0": {"B": -0.04, "Mg": 0.05, "N": 1.99}, "r²SCAN": {"B": -0.06, "Mg": 0.05, "N": 2.01}, "PBEsol": {"B": 0.05, "Mg": 0.05, "N": 1.89}}, "isotopes": {"²⁵Mg": {"I": "5/2", "γ/2π_MHz/T": -2.608, "Q_barn": 0.199, "natural_abundance_percent": 10.0, "tests_on_radicals": {"with s-like spin": {"all_electron_a_in_HSE06_MHz": -177, "VASP's_error_percent": {"HSE06": 0, "r²SCAN": -6, "PBEsol": 0}}, "VASP's_error_in_b_in_HSE06_percent": 1}}, "¹⁴N": {"I": "1", "γ/2π_MHz/T": 3.078, "Q_barn": 0.02044, "natural_abundance_percent": 99.632, "tests_on_radicals": {"with s-like spin": {"all_electron_a_in_HSE06_MHz": 127, "VASP's_error_percent": {"HSE06": 2, "r²SCAN": 13, "PBEsol": 5}}, "with pure p spin": {"all_electron_a_in_HSE06_MHz": 26.2, "VASP's_error_percent": {"HSE06": 6, "r²SCAN": 67, "PBEsol": 22}}, "VASP's_error_in_b_in_HSE06_percent": 3}}, "¹¹B": {"I": "3/2", "γ/2π_MHz/T": 13.663, "Q_barn": 0.04059, "natural_abundance_percent": 80.1, "tests_on_radicals": {"with s-like spin": {"all_electron_a_in_HSE06_MHz": 375, "VASP's_error_percent": {"HSE06": 1, "r²SCAN": 2, "PBEsol": 4}}, "with pure p spin": {"all_electron_a_in_HSE06_MHz": -22.0, "VASP's_error_percent": {"HSE06": 99, "r²SCAN": -81, "PBEsol": 5}}, "VASP's_error_in_b_in_HSE06_percent": 2}}}, "about_the_shells": "No symmetry was imposed on the runs. The approximate point group has those of the crystal's operations that keep the nearby atoms within 0.07 Å (0.2 Å in a flexible network, if its bonds match), and the main spins and their couplings within 15%, in HSE06 or on a mesh if one was run. Spins and tensors are averaged over it, since the supercell and its k-point often have less symmetry than the defect. Where they split like nuclei by more than that, the group found is too low. A shell is the nuclei of one element that lie about as far from the defect's middle and whose principal values match within about 5% of the largest, by symmetry or by chance. Its values are their mean, and its place, neighbours and axis are those of one of them. Only the defect's own atoms, those with the most spin and the most strongly coupled are given, and none that lies nearly as close to the defect's image in the next cell. The values are for one frozen structure, whose spin can be gathered on fewer atoms than ESR finds. A real centre that hops or tunnels between like distortions shows their average, and one on another of the host's sites may differ.", "approximate_point_group": "C2v", "shells": [{"nucleus": "²⁵Mg", "count": 2, "role": "the defect's own", "place_Å": "0.92 -0.92 0.00", "from_the_nearest_atom_with_the_most_spin_Å": 1.86, "neighbours": "4 N at 1.81 to 1.86 Å", "spin_on_each_atom": {"HSE06": 0.025, "DD-PBE0": 0.026, "r²SCAN": 0.024, "PBEsol": 0.026}, "spin_in_its_sphere_in_HSE06": {"s": -0.004, "p": 0.014, "d": 0.013}, "isotropic_a_MHz": {"HSE06": 5.35, "DD-PBE0": 5.19, "r²SCAN": 3.72, "PBEsol": 2.6}, "axial_b_MHz": {"HSE06": -0.7, "DD-PBE0": -0.68, "r²SCAN": -0.59, "PBEsol": -0.5}, "principal_values_in_HSE06_MHz": [6.44, 5.65, 3.96], "axis_of_b_in_HSE06": "-0.58 0.58 -0.58", "quadrupole_coupling_eQVzz/h_MHz": {"HSE06": 13.6, "DD-PBE0": 13.5, "r²SCAN": 13.0, "PBEsol": 11.9}, "η_in_HSE06": 0.2}, {"nucleus": "¹⁴N", "count": 1, "role": "the one with the most spin in HSE06", "place_Å": "0.00 0.00 -1.32", "neighbours": "2 B at 1.46 to 1.47 Å and 2 Mg at 1.86 Å", "spin_on_each_atom": {"HSE06": 0.541, "DD-PBE0": 0.528, "r²SCAN": 0.456, "PBEsol": 0.381}, "spin_in_its_sphere_in_HSE06": {"s": 0.014, "p": 0.401}, "isotropic_a_MHz": {"HSE06": 9.06, "DD-PBE0": 8.39, "r²SCAN": 13.2, "PBEsol": 4.12}, "core's_part_of_a_in_HSE06_MHz": -14.9, "axial_b_MHz": {"HSE06": 14.2, "DD-PBE0": 13.9, "r²SCAN": 12.0, "PBEsol": 9.62}, "principal_values_in_HSE06_MHz": [37.6, -5.7, -4.67], "axis_of_b_in_HSE06": "-0.71 0.71 0.00", "quadrupole_coupling_eQVzz/h_MHz": {"HSE06": -3.25, "DD-PBE0": -3.18, "r²SCAN": -2.78, "PBEsol": -2.29}, "η_in_HSE06": 0.9}, {"nucleus": "¹¹B", "count": 2, "place_Å": "-0.93 -0.93 -1.96", "from_the_nearest_atom_with_the_most_spin_Å": 1.47, "neighbours": "4 N at 1.47 to 1.59 Å", "spin_on_each_atom": {"HSE06": -0.007, "DD-PBE0": -0.006, "r²SCAN": -0.006, "PBEsol": 0.002}, "spin_in_its_sphere_in_HSE06": {"s": -0.004, "p": -0.013}, "isotropic_a_MHz": {"HSE06": -10.1, "DD-PBE0": -9.77, "r²SCAN": -10.2, "PBEsol": -5.56}, "core's_part_of_a_in_HSE06_MHz": 0.99, "axial_b_MHz": {"HSE06": 1.2, "DD-PBE0": 1.17, "r²SCAN": 0.98, "PBEsol": 0.86}, "principal_values_in_HSE06_MHz": [-11.7, -10.9, -7.74], "axis_of_b_in_HSE06": "0.62 0.62 0.48", "quadrupole_coupling_eQVzz/h_MHz": {"HSE06": 0.46, "DD-PBE0": 0.46, "r²SCAN": 0.52, "PBEsol": 0.51}, "η_in_HSE06": 0.91}, {"nucleus": "¹⁴N", "count": 2, "place_Å": "-1.94 1.94 -1.14", "from_the_nearest_atom_with_the_most_spin_Å": 2.75, "neighbours": "3 B at 1.51 to 1.53 Å and 1 Mg at 1.84 Å", "spin_on_each_atom": {"HSE06": 0.126, "DD-PBE0": 0.128, "r²SCAN": 0.133, "PBEsol": 0.134}, "spin_in_its_sphere_in_HSE06": {"s": 0.004, "p": 0.099}, "isotropic_a_MHz": {"HSE06": 3.15, "DD-PBE0": 2.99, "r²SCAN": 4.12, "PBEsol": 1.86}, "core's_part_of_a_in_HSE06_MHz": -3.81, "axial_b_MHz": {"HSE06": 3.62, "DD-PBE0": 3.68, "r²SCAN": 3.76, "PBEsol": 3.69}, "principal_values_in_HSE06_MHz": [10.4, -0.52, -0.43], "axis_of_b_in_HSE06": "-0.63 0.63 -0.47", "quadrupole_coupling_eQVzz/h_MHz": {"HSE06": -2.25, "DD-PBE0": -2.23, "r²SCAN": -2.29, "PBEsol": -2.09}, "η_in_HSE06": 0.07}, {"nucleus": "¹¹B", "count": 2, "place_Å": "-0.99 -0.99 1.81", "from_the_nearest_atom_with_the_most_spin_Å": 3.44, "neighbours": "4 N at 1.50 to 1.63 Å", "spin_on_each_atom": {"HSE06": -0.001, "DD-PBE0": -0.001, "r²SCAN": -0.002, "PBEsol": 0.002}, "spin_in_its_sphere_in_HSE06": {"s": -0.002, "p": -0.002}, "isotropic_a_MHz": {"HSE06": -5.83, "DD-PBE0": -5.59, "r²SCAN": -5.42, "PBEsol": -2.96}, "core's_part_of_a_in_HSE06_MHz": 0.15, "axial_b_MHz": {"HSE06": 0.44, "DD-PBE0": 0.43, "r²SCAN": 0.34, "PBEsol": 0.34}, "principal_values_in_HSE06_MHz": [-6.42, -6.12, -4.96], "axis_of_b_in_HSE06": "-0.41 -0.41 0.82", "quadrupole_coupling_eQVzz/h_MHz": {"HSE06": -0.69, "DD-PBE0": -0.69, "r²SCAN": -0.69, "PBEsol": -0.65}, "η_in_HSE06": 0.33}, {"nucleus": "¹⁴N", "count": 4, "place_Å": "-0.17 -1.96 1.00", "from_the_nearest_atom_with_the_most_spin_Å": 3.05, "neighbours": "3 B at 1.50 to 1.51 Å and 1 Mg at 1.81 Å", "spin_on_each_atom": {"HSE06": 0.081, "DD-PBE0": 0.08, "r²SCAN": 0.071, "PBEsol": 0.068}, "spin_in_its_sphere_in_HSE06": {"s": 0.003, "p": 0.063}, "isotropic_a_MHz": {"HSE06": 1.76, "DD-PBE0": 1.63, "r²SCAN": 2.07, "PBEsol": 0.85}, "core's_part_of_a_in_HSE06_MHz": -2.39, "axial_b_MHz": {"HSE06": 2.27, "DD-PBE0": 2.24, "r²SCAN": 1.93, "PBEsol": 1.79}, "principal_values_in_HSE06_MHz": [6.3, -0.56, -0.46], "axis_of_b_in_HSE06": "-0.61 -0.51 0.61", "quadrupole_coupling_eQVzz/h_MHz": {"HSE06": -2.53, "DD-PBE0": -2.54, "r²SCAN": -2.73, "PBEsol": -2.56}, "η_in_HSE06": 0.02}, {"nucleus": "¹⁴N", "count": 2, "place_Å": "-1.86 -1.86 2.73", "from_the_nearest_atom_with_the_most_spin_Å": 4.83, "neighbours": "4 B at 1.53 to 1.58 Å", "spin_on_each_atom": {"HSE06": 0.061, "DD-PBE0": 0.06, "r²SCAN": 0.052, "PBEsol": 0.047}, "spin_in_its_sphere_in_HSE06": {"s": 0.003, "p": 0.051}, "isotropic_a_MHz": {"HSE06": 2.1, "DD-PBE0": 2.02, "r²SCAN": 2.49, "PBEsol": 1.37}, "core's_part_of_a_in_HSE06_MHz": -1.94, "axial_b_MHz": {"HSE06": 1.91, "DD-PBE0": 1.88, "r²SCAN": 1.58, "PBEsol": 1.4}, "principal_values_in_HSE06_MHz": [5.93, 0.23, 0.14], "axis_of_b_in_HSE06": "-0.52 -0.52 0.67", "quadrupole_coupling_eQVzz/h_MHz": {"HSE06": 0.27, "DD-PBE0": 0.27, "r²SCAN": 0.34, "PBEsol": 0.34}, "η_in_HSE06": 0.37}, {"nucleus": "¹⁴N", "count": 4, "place_Å": "-1.84 0.00 -2.82", "from_the_nearest_atom_with_the_most_spin_Å": 2.38, "neighbours": "4 B at 1.54 to 1.58 Å", "spin_on_each_atom": {"HSE06": 0.039, "DD-PBE0": 0.038, "r²SCAN": 0.038, "PBEsol": 0.035}, "spin_in_its_sphere_in_HSE06": {"s": 0.002, "p": 0.032}, "isotropic_a_MHz": {"HSE06": 1.81, "DD-PBE0": 1.73, "r²SCAN": 2.02, "PBEsol": 1.1}, "core's_part_of_a_in_HSE06_MHz": -1.22, "axial_b_MHz": {"HSE06": 1.25, "DD-PBE0": 1.24, "r²SCAN": 1.19, "PBEsol": 1.03}, "principal_values_in_HSE06_MHz": [4.31, 0.65, 0.46], "axis_of_b_in_HSE06": "0.71 -0.37 0.60", "quadrupole_coupling_eQVzz/h_MHz": {"HSE06": 0.41, "DD-PBE0": 0.41, "r²SCAN": 0.41, "PBEsol": 0.39}, "η_in_HSE06": 0.69}], "agreement_between_methods": {"about": "Each is against HSE06. The overlap is 1 − Σ|s − s′|/Σ(|s| + |s′|) over all atoms, and is 1 where their spins are the same. The counts and the mean are over the shells above that have a principal value of 5 MHz or more in HSE06, and the mean is of the changes' sizes, in the principal value whose axis lies nearest to that of HSE06's largest. DD-PBE0 has nearly HSE06's share of exact exchange in this host, so their agreement is little test.", "DD-PBE0": {"overlap_of_the_atoms'_spins": 0.99, "shells_with_the_same_sign_of_a": "7 of 7", "same_strongest_shell": true, "mean_change_in_the_largest_principal_value_percent": 3}, "r²SCAN": {"overlap_of_the_atoms'_spins": 0.93, "shells_with_the_same_sign_of_a": "7 of 7", "same_strongest_shell": true, "mean_change_in_the_largest_principal_value_percent": 8}, "PBEsol": {"overlap_of_the_atoms'_spins": 0.87, "shells_with_the_same_sign_of_a": "7 of 7", "same_strongest_shell": true, "mean_change_in_the_largest_principal_value_percent": 34}}, "host_crystal": {"space_group": "F-43m", "primitive_cell_Å": ["1.8049 -1.8049 0.0000", "-1.8049 0.0000 -1.8049", "1.8049 1.8049 0.0000"], "supercell_matrix": [[-3, 0, 3], [-3, 0, -3], [-3, -6, -3]], "nearest_image_Å": 10.8}, "run_times": ["a rough start in PBEsol or PBEsol+U, an HSE06 relaxation, and the couplings in HSE06 and then in the three other methods, in VASP (216 atoms): 1,748 s on 16 vCPUs (Intel Xeon)."]}